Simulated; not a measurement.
{"fragment": "CH3CCHC", "formula": "C4H4", "face": "θ-CuAl₂(001)", "about": "Part of a network of reactions for the thermal atomic layer deposition of CuAl2 on itself. The slab was cut from the crystal at rev-vdW-DF2's lattice (a = 6.044, c = 4.870 Å), and is 7.1 Å thick, with its lowest 55% of atoms held and Al outermost. In rev-vdW-DF2 it had the lowest surface energy of 29 endings of 9 low-index faces that aren't polar, each in its smallest cell, at chemical potentials midway between those of the film's equilibria with its two neighbouring solids. In rev-vdW-DF2's tests of this slab with Cl, CO and an adatom, a finer k-mesh than the energies' moved an energy of adsorption by up to 0.07 eV (5.8%), a wider cell (where the site was the same) by 0.02 eV (1.8%), and more held layers by 0.10 eV (8.0%), where the percentages are of those energies' mean size. The film is taken to be this form of the crystal, though it may grow in another, or be amorphous.", "method": "Plane-wave PAW DFT. rev-vdW-DF2 made the structures and vibrations, from starts that learned potentials proposed, and r²SCAN+rVV10, optB88-vdW and RPBE are single points on those structures. optB88-vdW is close kin to rev-vdW-DF2, so their agreement shows little, and RPBE has no dispersion, so it binds large fragments too weakly. A star marks what is adsorbed. Each fragment is alone in its cell on a clean face, where a film that grows is crowded and rough. Energies are electronic, with no zero-point energy unless they say so. The slab is Al64Cu24, with its lowest 48 atoms held, in a cell of 1.46 nm² by 25 Å, with a dipole correction. Its k-mesh is 3×3 for structures and 3×3 for energies, which are extrapolated from a Gaussian smearing of 0.2 eV. Each energy had a search for lower electronic states. rev-vdW-DF2's also tested for a magnet, and the other methods have spin only where it found one. Free molecules and solids were relaxed in rev-vdW-DF2 too, in cells and meshes of their own, and each method has one cutoff for them and the slab. Atoms count as bonded within 1.22 times the sum of their covalent radii plus 0.1 Å, and hollows of different stacking aren't told apart. Wavenumbers are with the slab held still, so by the reduced mass the stretch of a bond to one of its atoms is too low, by up to about half where that atom is much the lighter.", "search": "The learned potential PET-MAD relaxed 112 starts, which were made by docking it at random sites. It then tried 64 changes to the lowest. Another learned potential relaxed 144 more starts. DFT relaxed 5 of the proposed structures.", "known_errors": ["Against 9 binding energies of H, O and small molecules on Ru, Rh and Ir, derived from measurements, the mean absolute error was 0.33 eV (29% of the mean size) in rev-vdW-DF2, 0.49 (43%) in r²SCAN+rVV10, 0.33 (29%) in optB88-vdW and 0.29 (25%) in RPBE. In rev-vdW-DF2, all of them were too strong. RPBE's error is mostly that of NH₃ and two alkanes, which it binds too weakly or not at all. In rev-vdW-DF2, 7 differences between them of over 0.2 eV (0.61 on average) were 25% off, and 100% had the right sign. So rev-vdW-DF2 missed our pass mark (0.2 eV and 25%, with differences under 50% off and 85% right in sign). Trends between faces are barely tested. No measured case had a halogen, a precursor or a large ligand, or was on Mo or a compound.", "A random 75 early fragments were searched again, about three times as hard and from another seed. In rev-vdW-DF2 that found a state over 0.1 eV lower (3% of a mean formation energy) in 6 of them, by at most 0.8 eV. The larger ones among them had had about 50 to 65 starts on PET-MAD, where later ones have 112."], "first_starts_that_became_something_else_on_PET-MAD": {"cyclo[C(CH3)CCH]*": 10}, "formation_energy_eV": {"reaction": "4 CH4(g) → CH3CCHC* + 6 H2(g)", "rev-vdW-DF2": 4.21, "r²SCAN+rVV10": 4.83, "optB88-vdW": 4.01, "RPBE": 5.11, "range": "1.10 eV, 24% of their mean size (0.82 eV without RPBE)", "signs": "agree"}, "in_rev-vdW-DF2": {"bonded": "C to 3 Al; C to 1 Al", "bonds_to_the_slab_Å": {"C1–Al(s)": [1.99, 2.0, 2.0], "C4–Al(s)": [2.01]}, "own_bonds_Å": {"C1–C2": 1.47, "C2–H3": 1.1, "C2–C4": 1.37, "C4–C5": 1.51, "C5–H6": 1.1, "C5–H7": 1.1, "C5–H8": 1.1}, "bader_charge_e": -2.71, "bader_charges_e": {"C1": -1.97, "C2": -0.06, "H3": 0.01, "C4": -0.69, "C5": 0.02, "H6": -0.01, "H7": -0.01, "H8": -0.01}, "work_function_eV": {"clean": 4.06, "with_it": 4.12}, "largest_move_of_a_slab_atom_Å": 0.76, "poses_and_their_eV_above_it_on_the_structures_mesh": [["C to 3 Al; C to 1 Al", 0.0], ["C to 3 Al; C to 1 Al (×2)", 0.02], ["C to 2 Al and 1 Cu; C to 2 Al", 0.3], ["C to 2 Al and 1 Cu; C to 2 Al", 0.38]], "structure_Å": "C1 0.00 0.00 1.24; C2 -0.65 -0.64 2.39; H3 -0.34 -0.33 3.40; C4 -1.62 -1.61 2.29; C5 -2.24 -2.21 3.52; H6 -2.08 -3.30 3.57; H7 -1.81 -1.77 4.45; H8 -3.33 -2.06 3.55; Al(s) 0.68 -1.41 0.01; Al(s) 1.31 1.31 0.50; Al(s) -1.41 0.68 0.01; Al(s) -2.25 -2.25 0.49"}, "notes_on_the_results": {"doubts": ["It moves an atom of the slab by 0.76 Å, so it doesn't simply lie on the face as that was cut."]}, "run_times": ["a search for a fragment's poses with the learned potential PET-MAD (96 atoms): 514 s on 16 vCPUs (AMD EPYC).", "relaxations with a learned potential, and not DFT (96 atoms): 24 s on one shared H100.", "rev-vdW-DF2 relaxation of a slab, 6 runs (88 to 96 atoms): 45 to 331 s each on 16 vCPUs (AMD EPYC).", "rev-vdW-DF2 single point on a slab, with a search for lower electronic states, 4 runs (88 to 96 atoms): 29 to 243 s each on 16 vCPUs (AMD EPYC).", "r²SCAN+rVV10 single point on a slab, with a search for lower electronic states, 2 runs (88 to 96 atoms): 112 to 145 s each on 16 vCPUs (AMD EPYC).", "optB88-vdW single point on a slab, with a search for lower electronic states, 2 runs (88 to 96 atoms): 32 to 43 s each on 16 vCPUs (AMD EPYC).", "RPBE single point on a slab, with a search for lower electronic states, 2 runs (88 to 96 atoms): 34 to 42 s each on 16 vCPUs (AMD EPYC).", "rev-vdW-DF2 force constants of an adsorbate by finite differences in the DFT code, 2 runs (96 atoms): 518 to 561 s each on 16 vCPUs (AMD EPYC)."]}